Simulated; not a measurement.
{"formula": "LiCeSbO", "space_group": "P4/nmm", "property": "plasma frequency and Fermi velocity", "method": {"name": "r²SCAN", "program": "The DFT code and BoltzTraP2 26.3.1", "known_error": "In our tests on 28 metals, its plasma frequencies missed the measured ones by 13% in the median and were mostly too high, most of all in the magnets Fe and FeSn, at 1.7 and 2.6 times the measured."}, "notes": ["BoltzTraP2 interpolated the bands from 475 irreducible k-points. The sums over the Fermi surface are at 300 K, without spin–orbit coupling, averaged over magnetic domains. The plasma frequency is Drude's, unscreened. All electrons are taken to have one mean free path λ, which isn't calculated. Correlations that make electrons heavier are left out.", "These are the figures of the magnetic order that is given, and can change much with that order.", "Where Ce's 4f states lie at the Fermi level, their correlation can make the real velocity and plasma frequency far lower.", "The remaining notes are on the crystal's structure and ground state.", "r²SCAN leaves the 4f electron of trivalent Ce at the Fermi level, which can make an insulator a metal. A partly filled 4f shell has several states in r²SCAN, and a calculation can end in one that is up to 0.1 eV per atom above the lowest.", "r²SCAN can give a metal moments that are too large, or that the real one lacks, and can choose the wrong order."], "caution": "The crystal's structure or ground state is in some doubt; see the notes after the results.", "values": {"plasma_frequency_eV": 2.38, "rms_fermi_velocity_1e5_m_per_s": 2.64, "resistivity_times_mean_free_path_1e-16_ohm_m2": 28.6, "lowest_plasma_frequency_eV": 0.56, "highest_plasma_frequency_eV": 2.88, "resistivity_times_mean_free_path_along_best_axis_1e-16_ohm_m2": 19.5, "resistivity_times_mean_free_path_along_worst_axis_1e-16_ohm_m2": 398}, "structure": {"origin_choice": 2, "cell": {"a": 4.039, "c": 10.03}, "sites": [["Li", "2a", 0.75, 0.25, 0], ["Ce", "2c", 0.25, 0.25, 0.3808], ["Sb", "2c", 0.25, 0.25, 0.8073], ["O", "2b", 0.75, 0.25, 0.5]], "relaxed_in": "r²SCAN", "starting_structure": "a calculated one from the Alexandria database"}, "ground_state": {"method": "r²SCAN", "program": "dft", "energy_above_hull_meV_per_atom": 34, "magnetic_order": "antiferromagnetic"}, "notes_on_the_results": {"notes": ["The plasma frequency is 2.88 eV in the ab plane and 0.56 along c, with a root mean square of 2.38. On their own k-mesh, these sums have 0.64 states per eV and atom at the Fermi level.", "The resistivity times λ is 19.5 × 10⁻¹⁶ Ω m² in the ab plane and 398 along c, with a harmonic mean of 28.6.", "The remaining notes are on the crystal's structure and ground state.", "In its magnetic order, a distortion strains the crystal by up to 2.1% and shifts atoms by up to 0.07 Å, which is averaged out in the structure that is given."]}, "run_times": {"this_property": ["r²SCAN single point with band energies, 5 runs (16 atoms, 288 k-points, spin-polarised): from 41 s (bands at 70 k-points) to 1.8 min (bands at 182 k-points) on 16 vCPUs, summing to 6.1 min.", "BoltzTraP2, band interpolation and Boltzmann transport, 3 runs (16 atoms, 24 bands): from 6 s (70 irreducible k-points) to 7 s (182 irreducible k-points) on 4 vCPUs (AMD EPYC), summing to 19 s.", "Together these used 99 vCPU-minutes."]}}